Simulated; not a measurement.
{"formula": "TaRhGe", "space_group": "Pnma", "property": "surface energy and work function", "of": {"face": "(0 0 1)", "termination": "Rh, with Ge at 0.45 Å beneath it as cut"}, "method": {"name": "r²SCAN on a slab", "program": "dft", "known_error": "In our r²SCAN tests, work functions were 0.2 eV too low on average and up to 0.7 (37 faces of 16 crystals), and five elements' mean surface energies within 21% of measurement; compounds' are untested."}, "notes": ["The surface stress is rough: in our test on one face of a metal, it went from 0.8 to 1.9 N/m with the mesh and the thickness.", "The slab is bare and stoichiometric. A learned potential (PET-OMat) chose its cut and starting positions, from which r²SCAN relaxed it. A reconstruction may have been missed, and no other thickness was tried.", "The values leave out spin–orbit coupling.", "The remaining notes are on the crystal's structure and ground state.", "A real form can lie above another if it is made at high pressure or temperature. DFT can also misrank two forms, as r²SCAN puts rutile above anatase, and hcp Co above bcc."], "values": {"surface_energy_J_per_m2": 2.35, "work_function_eV": 4.43, "tensile_surface_stress_averaged_over_directions_N_per_m": 4.2, "outer_atoms_move_out_from_slab_middle_A": {"Rh": -0.18}}, "structure": {"cell": {"a": 6.432, "b": 3.827, "c": 7.426}, "sites": [["Ta", "4c", 0.0279, 0.25, 0.1777], ["Rh", "4c", 0.1436, 0.25, 0.5632], ["Ge", "4c", 0.26, 0.25, 0.8759]], "relaxed_in": "r²SCAN", "starting_structure": "a calculated one from the Materials Project", "slab": {"atoms": 24, "thickness_A": 14.9, "surface_cell": {"a": 3.83, "b": 6.43, "gamma": 90.0}}}, "ground_state": {"method": "r²SCAN", "program": "dft", "energy_above_hull_meV_per_atom": 27, "magnetic_order": "none"}, "notes_on_the_results": {"notes": ["The cut breaks 16.2 Rh–Ge (2.45 Å), 16.2 Ta–Rh (2.96 to 3.05 Å), 8.1 Rh–Rh (2.82 Å), 8.1 Ta–Ge (2.69 Å) and 8.1 Ta–Ta (3.28 Å) bonds per nm², for the two new faces together.", "The remaining notes are on the crystal's structure and ground state.", "The crystal lies 27 meV per atom above another structure of this formula, one built by analogy with a form of TaRhSn, in space group F-43m."]}, "run_times": {"this_property": ["The learned potential PET-OMat, first guess at the structure, which DFT may not use (12 atoms): 9 s on 4 vCPUs (Intel Xeon).", "The learned potential PET-OMat, screening and relaxations of candidate slabs, 3 runs (at most 112 atoms): from 47 s (1 face) to 4.8 min (13 faces) on 16 vCPUs, summing to 6.4 min.", "r²SCAN relaxation in a fixed cell (60 atoms, 20 k-points, cell with vacuum, 8 steps): 6 s on one H100 GPU.", "r²SCAN single point (60 atoms, 48 k-points, cell with vacuum): 5 s on one H100 GPU.", "r²SCAN single point (12 atoms, 1,296 k-points): 72 s on 4 vCPUs (AMD EPYC).", "r²SCAN relaxation in a fixed cell, 2 runs (24 atoms, cell with vacuum): 27 s (60 k-points, 5 steps) and 35 s (50 k-points, 8 steps) on 16 vCPUs (AMD EPYC).", "r²SCAN single point, 4 runs: from 14 s (12 atoms, 1,215 k-points) to 31 s (24 atoms, 135 k-points, cell with vacuum) on 16 vCPUs (AMD EPYC), summing to 89 s.", "Together these used 2.5 vCPU-hours and 12 s of an H100.", "These runs were for 3 cuts of its faces together."]}}